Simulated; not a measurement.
{"formula": "ZnMn3O10", "space_group": "P-1", "property": "electric field gradients and quadrupole couplings", "method": {"name": "r²SCAN+U+rVV10 (U = 1.7 eV on Mn)", "program": "dft", "known_error": "In our tests on 74 crystals, none a known magnet or with a U, 83 quadrupole couplings lay typically 10% from the measured ones, but small ones can be far off, and in four salts with nearly degenerate d orbitals Fe's Mössbauer splittings were mostly 1.6 to 3 times too large."}, "notes": ["The gradients are for atoms at rest. Vzz is the tensor's principal value of largest size. A coupling is the size of eQVzz/h, for the isotope's tabulated quadrupole moment Q (Stone, IAEA, INDC(NDS)-0833, 2021). A site's number counts its element's sites in the structure's order.", "The gradients are those of the magnetic state, whose order, uneven filling of the orbitals or slight distortion can give a site a gradient or an asymmetry that the structure's symmetry forbids. Where it makes a site's atoms differ, the largest is given. An NQR line leaves out the hyperfine field of that order, which would split it.", "The remaining notes are on the crystal's structure and ground state.", "In our tests on oxides, the gap in r²SCAN with a U missed measured ones by 0.5 eV on average, and was about as often too wide as too narrow.", "r²SCAN+U+rVV10 can choose the wrong magnetic order, or give one to a crystal that really has none."], "caution": "The crystal's structure or ground state is in some doubt; see the notes after the results.", "values": {"sites": {"Zn": {"Vzz_1e21_V_per_m2": 13.7, "asymmetry": 0.04, "isotope": "67Zn", "quadrupole_coupling_size_MHz": 40.5, "highest_NQR_line_MHz": 12.1}, "Mn1": {"Vzz_1e21_V_per_m2": 1.81, "asymmetry": 0.78, "Vzz_axis": "at 62° to its shortest bond (to O)", "isotope": "55Mn", "quadrupole_coupling_size_MHz": 14.5, "highest_NQR_line_MHz": 3.97}, "Mn2": {"Vzz_1e21_V_per_m2": 1.77, "asymmetry": 0.66, "isotope": "55Mn", "quadrupole_coupling_size_MHz": 14.1, "highest_NQR_line_MHz": 3.96}, "Mn3": {"Vzz_1e21_V_per_m2": 1.64, "asymmetry": 0.78, "Vzz_axis": "at 61° to its shortest bond (to O)", "isotope": "55Mn", "quadrupole_coupling_size_MHz": 13.1, "highest_NQR_line_MHz": 3.6}, "O1": {"Vzz_1e21_V_per_m2": -8.04, "asymmetry": 0.09, "isotope": "17O", "quadrupole_coupling_size_MHz": 4.98, "highest_NQR_line_MHz": 1.49}, "O2": {"Vzz_1e21_V_per_m2": 14.5, "asymmetry": 0.1, "isotope": "17O", "quadrupole_coupling_size_MHz": 8.99, "highest_NQR_line_MHz": 2.69}, "O3": {"Vzz_1e21_V_per_m2": -3.47, "asymmetry": 0.05, "isotope": "17O", "quadrupole_coupling_size_MHz": 2.15, "highest_NQR_line_MHz": 0.645}, "O4": {"Vzz_1e21_V_per_m2": 14.3, "asymmetry": 0.05, "isotope": "17O", "quadrupole_coupling_size_MHz": 8.83, "highest_NQR_line_MHz": 2.65}, "O5": {"Vzz_1e21_V_per_m2": -8.11, "asymmetry": 0.1, "isotope": "17O", "quadrupole_coupling_size_MHz": 5.02, "highest_NQR_line_MHz": 1.5}, "O6": {"Vzz_1e21_V_per_m2": 14.4, "asymmetry": 0.06, "isotope": "17O", "quadrupole_coupling_size_MHz": 8.91, "highest_NQR_line_MHz": 2.67}, "O7": {"Vzz_1e21_V_per_m2": -3.41, "asymmetry": 0.0, "isotope": "17O", "quadrupole_coupling_size_MHz": 2.11, "highest_NQR_line_MHz": 0.634}, "O8": {"Vzz_1e21_V_per_m2": -8.06, "asymmetry": 0.1, "isotope": "17O", "quadrupole_coupling_size_MHz": 4.99, "highest_NQR_line_MHz": 1.49}, "O9": {"Vzz_1e21_V_per_m2": -3.49, "asymmetry": 0.08, "isotope": "17O", "quadrupole_coupling_size_MHz": 2.16, "highest_NQR_line_MHz": 0.647}, "O10": {"Vzz_1e21_V_per_m2": -3.44, "asymmetry": 0.04, "isotope": "17O", "quadrupole_coupling_size_MHz": 2.13, "highest_NQR_line_MHz": 0.639}}}, "structure": {"cell": {"a": 7.568, "b": 7.563, "c": 7.85, "alpha": 114.08, "beta": 82.39, "gamma": 119.93}, "sites": [["Zn", "2i", 0.0219, 0.1039, 0.2175], ["Mn", "2i", 0.1427, 0.7146, -0.0006], ["Mn", "2i", 0.2856, 0.4288, 0.0017], ["Mn", "2i", 0.4281, 0.1431, 0.0006], ["O", "2i", 0.0392, 0.1934, 0.8564], ["O", "2i", 0.0595, 0.468, 0.4966], ["O", "2i", 0.1089, 0.5386, 0.1354], ["O", "2i", 0.2024, 0.0065, 0.5092], ["O", "2i", 0.1953, 0.8788, 0.854], ["O", "2i", 0.2204, 0.1659, 0.4924], ["O", "2i", 0.32, 0.6035, 0.8679], ["O", "2i", 0.2772, 0.279, 0.1476], ["O", "2i", 0.3911, 0.9673, 0.1344], ["O", "2i", 0.46, 0.3144, 0.8658]], "relaxed_in": "r²SCAN+U+rVV10 (U = 1.7 eV on Mn)", "starting_structure": "a calculated one from the Alexandria database"}, "ground_state": {"method": "r²SCAN+U+rVV10", "program": "dft", "energy_above_hull_meV_per_atom": 75, "magnetic_order": "antiferromagnetic", "kind_of_order_is_decided_in_this_method": false}, "notes_on_the_results": {"notes": ["By Löwdin's projections, Mn1's d orbitals hold 4.97 electrons, and dxy + dx²−y² − (dxz + dyz)/2 − dz² is −0.01, with z along the axis of Vzz; Mn2's d orbitals hold 4.97 electrons, and dxy + dx²−y² − (dxz + dyz)/2 − dz² is 0.00, with z along the axis of Vzz; Mn3's d orbitals hold 4.97 electrons, and dxy + dx²−y² − (dxz + dyz)/2 − dz² is −0.01, with z along the axis of Vzz. These counts move charge from anions to cations, so they compare only between sites with like neighbours, and to about 0.03 electron. A positive imbalance makes Vzz more positive, but uneven p orbitals, which aren't counted, often outweigh it.", "The remaining notes are on the crystal's structure and ground state.", "The crystal's relaxation moved far from the starting structure.", "The crystal holds O₂ or O₃ units that are hardly reduced. They gain from oxygen's fitted energy without having reacted, so it looks more stable than it is.", "The magnetic order is undecided, since the lowest states are too close to rank with confidence.", "In its magnetic order, a distortion shifts atoms by up to 0.02 Å, which is averaged out in the structure that is given."]}, "run_times": {"this_property": ["r²SCAN+U+rVV10 single point with electric field gradients (56 atoms, 72 k-points, spin-polarised): 13 min on 16 vCPUs (Intel Xeon).", "r²SCAN+U+rVV10 single point (56 atoms, 72 k-points, spin-polarised): 17 min on 16 vCPUs (Intel Xeon).", "Together these used 7.9 vCPU-hours."]}}